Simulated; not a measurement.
{"formula": "La6P2NS3", "space_group": "C2/m", "property": "electric field gradients and quadrupole couplings", "method": {"name": "r²SCAN+rVV10", "program": "dft", "known_error": "In our tests on 74 crystals, 83 quadrupole couplings of various elements lay typically 10% from the measured ones, and within 25% four times in five, though small ones can be far off."}, "notes": ["The gradients are for atoms at rest. Vzz is the tensor's principal value of largest size. A coupling is the size of eQVzz/h, for the isotope's tabulated quadrupole moment Q (Stone, IAEA, INDC(NDS)-0833, 2021). A site's number counts its element's sites in the structure's order."], "structure": {"cell": {"a": 18.045, "b": 4.104, "c": 8.327, "beta": 103.96}, "sites": [["La", "4i", 0.1531, 0, 0.0779], ["La", "4i", 0.1668, 0, 0.5818], ["La", "4i", 0.4995, 0, 0.2196], ["P", "4i", 0.3354, 0, 0.669], ["N", "2a", 0, 0, 0], ["S", "2c", 0, 0, 0.5], ["S", "4i", 0.3305, 0, 0.1643]], "relaxed_in": "r²SCAN+rVV10", "starting_structure": "a calculated one from the Alexandria database"}, "values": {"sites": {"La1": {"Vzz_1e21_V_per_m2": 4.44, "asymmetry": 0.32, "isotope": "139La", "quadrupole_coupling_size_MHz": 22.1, "highest_NQR_line_MHz": 4.69}, "La2": {"Vzz_1e21_V_per_m2": -0.79, "asymmetry": 0.11, "isotope": "139La", "quadrupole_coupling_size_MHz": 3.94, "highest_NQR_line_MHz": 0.842}, "La3": {"Vzz_1e21_V_per_m2": -5.26, "asymmetry": 0.34, "isotope": "139La", "quadrupole_coupling_size_MHz": 26.2, "highest_NQR_line_MHz": 5.55}, "P": {"Vzz_1e21_V_per_m2": 0.44, "asymmetry": 0.13}, "N": {"Vzz_1e21_V_per_m2": -0.8, "asymmetry": 0.2, "Vzz_axis": "towards a neighbouring La", "isotope": "14N", "quadrupole_coupling_size_MHz": 0.396, "highest_NQR_line_MHz": 0.316}, "S1": {"Vzz_1e21_V_per_m2": -2.06, "asymmetry": 0.47, "isotope": "33S", "quadrupole_coupling_size_MHz": 3.46, "highest_NQR_line_MHz": 1.79}, "S2": {"Vzz_1e21_V_per_m2": 0.91, "asymmetry": 0.57, "isotope": "33S", "quadrupole_coupling_size_MHz": 1.53, "highest_NQR_line_MHz": 0.806}}}, "ground_state": {"method": "r²SCAN+rVV10", "program": "dft", "energy_above_hull_meV_per_atom": 48, "magnetic_order": "none"}, "notes_on_the_results": {"notes": ["By Löwdin's projections, N's p orbital along the axis of Vzz holds 1.39 electrons, and the two across it 1.37 each on average. These counts move charge from anions to cations, so they compare only between sites with like neighbours, and to about 0.03 electron. In our tests an imbalance of under 0.2 electron followed the gradient poorly.", "At La1, La2, La3, P, S1 and S2, a coarser mesh of k-points may change the gradient by up to a quarter, or by 0.04 × 10²¹ V/m² where it is small."]}, "run_times": {"this_property": ["r²SCAN+rVV10 single point with electric field gradients, 2 runs (12 atoms): 14 s (288 k-points) and 25 s (648 k-points) on 16 vCPUs (AMD EPYC).", "r²SCAN+rVV10 single point (12 atoms, 288 k-points): 20 s on 16 vCPUs (AMD EPYC).", "Together these used 16 vCPU-minutes."]}}